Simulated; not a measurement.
{"formula": "Ta2NbW", "space_group": "P4/mmm", "property": "plasma frequency and Fermi velocity", "method": {"name": "r²SCAN", "program": "The DFT code and BoltzTraP2 26.3.1", "known_error": "In our tests on 28 metals, its plasma frequencies missed the measured ones by 13% in the median and were mostly too high, most of all in the magnets Fe and FeSn, at 1.7 and 2.6 times the measured."}, "notes": ["BoltzTraP2 interpolated the bands from 256 irreducible k-points. The sums over the Fermi surface are at 300 K, without spin–orbit coupling. The plasma frequency is Drude's, unscreened. All electrons are taken to have one mean free path λ, which isn't calculated. Correlations that make electrons heavier are left out."], "caution": "The crystal's structure or ground state is in some doubt; see the notes after the results.", "structure": {"cell": {"a": 3.253, "c": 6.578}, "sites": [["Ta", "2g", 0, 0, 0.2584], ["Nb", "1c", 0.5, 0.5, 0], ["W", "1d", 0.5, 0.5, 0.5]], "relaxed_in": "r²SCAN", "starting_structure": "a calculated one from the Alexandria database"}, "values": {"plasma_frequency_eV": 7.87, "rms_fermi_velocity_1e5_m_per_s": 6.25, "resistivity_times_mean_free_path_1e-16_ohm_m2": 5.28, "lowest_plasma_frequency_eV": 7.56, "highest_plasma_frequency_eV": 8.03, "resistivity_times_mean_free_path_along_best_axis_1e-16_ohm_m2": 5.01, "resistivity_times_mean_free_path_along_worst_axis_1e-16_ohm_m2": 5.93}, "ground_state": {"method": "r²SCAN", "program": "dft", "energy_above_hull_meV_per_atom": 17, "magnetic_order": "none"}, "notes_on_the_results": {"notes": ["The plasma frequency is 8.03 eV in the ab plane and 7.56 along c, with a root mean square of 7.87. On their own k-mesh, these sums have 1.06 states per eV and atom at the Fermi level.", "The resistivity times λ is 5.01 × 10⁻¹⁶ Ω m² in the ab plane and 5.93 along c, with a harmonic mean of 5.28.", "The remaining notes are on the crystal's structure and ground state.", "Another structure of this formula, one from Alexandria in space group Fm-3m, lies 7 meV per atom below the crystal."]}, "run_times": {"this_property": ["r²SCAN single point with band energies, 3 runs (4 atoms, 576 k-points): from 9 s (bands at 108 k-points) to 14 s (bands at 320 k-points) on 4 vCPUs (AMD EPYC), summing to 35 s.", "BoltzTraP2, band interpolation and Boltzmann transport, 2 runs (4 atoms, 6 bands): 14 s (256 irreducible k-points) and 15 s (108 irreducible k-points) on 4 vCPUs (Intel Xeon).", "Together these used 4.3 vCPU-minutes."]}}